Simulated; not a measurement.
{"formula": "VFe2Zn", "space_group": "P4/mmm", "property": "orbital make-up of the electronic states", "method": {"name": "r²SCAN, with Löwdin's projections of the states", "program": "our DFT code", "known_error": "In our tests on 61 crystals, our DFT code and VASP agreed within 0.05 eV on a centre and 1 point on a share nine times in ten, but another choice of orbitals often changes a share by 10 to 60% of itself, and typically moves a centre by 0.1 eV, or by 0.3 for an early metal's d and 0.7 for a metal's p."}, "notes": ["Our DFT code projects the states on free atoms' orbitals, made orthogonal by Löwdin's method, and our own script averages over energy, so counts and shares are approximate.", "A shell's centre is the mean energy of the middle 80% of its filled states, over all its element's atoms, and its marks are the means around their 10% and 90% points. Its count includes its share of the bonds, so a formally empty shell has one too.", "In our tests against measurement (in arXiv:1505.05245 and arXiv:2007.11150), r²SCAN put the d states of Zn and Cd 1.6 to 3.2 eV too high.", "Energies are from the Fermi level, and states are counted down to −12 eV, or −17 for V 3d and Zn 3d. A shell may have gaps between its marks, so its centre is a mean and needn't be a level. Weight in a distant band can pull a mark far out, and the centre too.", "Densities of states are of both spins, and are converged to about 5%, except beside narrow peaks and in dips. Those at the Fermi level are averaged over about 0.1 eV, so beside a steep edge they take in its tail.", "The rest of the states lies in shells that aren't named, such as most elements' outer s, or in no orbital, as between the atoms. Most metals' empty p shells aren't projected on, so their neighbours' counts and shares take in part of that weight.", "The remaining notes are on the crystal's structure and ground state.", "r²SCAN puts the magnetic metals Cr, Fe and Co too low in energy beside many of their compounds, so one that has been made can seem unstable, most of all where that element is among its competing phases.", "r²SCAN can give a metal moments that are too large, or that the real one lacks, and can choose the wrong order."], "values": {"filled_shells": {"V 3d": {"electrons_per_atom": 4.0, "centre_eV": -2.46, "lower_mark_eV": -4.2, "upper_mark_eV": -1.0}, "Fe 3d": {"electrons_per_atom": 6.8, "centre_eV": -2.71, "lower_mark_eV": -4.3, "upper_mark_eV": -0.6}, "Zn 3d": {"electrons_per_atom": 9.9, "centre_eV": -7.53, "lower_mark_eV": -7.8, "upper_mark_eV": -7.0}}, "states_at_the_fermi_level_per_eV_per_atom": 0.51, "mean_states_per_eV_per_atom_in_ranges_from_the_fermi_level": {"−1.5 to 0 eV": 0.71, "−0.3 to 0 eV": 0.97, "0 to 0.3 eV": 0.32, "0 to 1.5 eV": 1.05}, "shares_at_the_fermi_level_percent": {"Fe 3d": 79, "V 3d": 10, "Zn 3d": 1, "the rest": 11}, "states_at_the_fermi_level_per_eV_per_atom_of_its_element": {"V 3d": 0.2, "Fe 3d": 0.8, "Zn 3d": 0.014}}, "structure": {"cell": {"a": 3.028, "c": 5.442}, "sites": [["V", "1a", 0, 0, 0], ["Fe", "2h", 0.5, 0.5, 0.2408], ["Zn", "1b", 0, 0, 0.5]], "relaxed_in": "r²SCAN", "starting_structure": "a calculated one from the Alexandria database"}, "ground_state": {"method": "r²SCAN", "program": "our DFT code", "energy_above_hull_meV_per_atom": 121, "magnetic_order": "antiferromagnetic"}, "notes_on_the_results": {"notes": ["Within 1.5 eV of the Fermi level the density of states, per eV and atom and averaged over about 0.1 eV, is highest (1.66) at +1.05 eV. Within 1.5 eV of the Fermi level it is lowest (0.28) at +0.15 eV."]}, "run_times": {"this_property": ["Our DFT code, r²SCAN single point with density of states (8 atoms, 576 k-points, 2,904-point k-mesh for the density of states, spin-polarised): 28 s on 16 vCPUs (AMD EPYC)."]}}